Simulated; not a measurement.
{"formula": "TlLaGeSe4", "space_group": "Pbca", "property": "point defect", "of": {"defect": "La on Tl's site"}, "method": {"name": "r²SCAN+rVV10 supercell at one k-point, searched from several starting structures in PBEsol, corrected for its size, and set against HSE06's band edges", "program": "VASP 6.6.1, with our DFT code for the band edges and the permittivity, and pydefect 0.10.1 for the correction"}, "notes": ["Charges from +2 to 0 were calculated, in a supercell of 112 atoms whose images lie 13.6 Å apart. There, at one mean-value k-point, away from Γ, VASP relaxed eleven defect structures with PBEsol, and then, with r²SCAN+rVV10, the best at each charge that the defect held. A relaxation stops, often at its first step in the second functional, once it is predicted to gain under 4 meV more in the first or 8 meV in the second, and that gain is counted. One that runs out of steps may have up to 50 meV left. The size correction (after Kumagai and Oba) uses a static permittivity taken as 14.4 to 19.1 by axis. In our DFT code's perturbation theory with r²SCAN a polar vibration is too near zero in frequency to fix the permittivity, and that vibration is taken as real and very soft.", "Only the nearest neighbours are listed, so longer bonds may be left out.", "The remaining notes are on the crystal's structure and ground state.", "The gap in r²SCAN+rVV10 is typically 20 to 30% too narrow, by our tests.", "With spin–orbit coupling a gap in r²SCAN+rVV10 is usually too narrow, so it needn't be nearer the real one than the gap without."], "caution": "Some of these results are doubtful; see the notes after them.", "structure": {"cell": {"a": 7.132, "b": 19.116, "c": 11.54}, "sites": [["Tl", "8c", 0.1695, 0.1969, 0.2476], ["La", "8c", 0.2277, 0.0664, 0.8935], ["Ge", "8c", 0.2158, 0.1134, 0.5564], ["Se", "8c", 0.0331, 0.685, 0.0015], ["Se", "8c", 0.0726, 0.5844, 0.4069], ["Se", "8c", 0.0932, 0.6605, 0.7031], ["Se", "8c", 0.1232, 0.0047, 0.6411]], "relaxed_in": "r²SCAN+rVV10", "starting_structure": "a measured one from the Crystallography Open Database"}, "values": {"host_band_gap_eV": 1.99, "stable_charges": [2, 0], "further_charges_may_be_stable": true, "transition_levels": [{"charges": "+2/0", "above_valence_band_eV": 1.27, "below_conduction_band_eV": 0.72}], "formation_energy_with_fermi_level_at_valence_band_top_eV": {"+2": -0.55, "0": 1.99}, "formation_energy_with_fermi_level_in_mid_gap_eV": 1.44, "growth_for_these_energies": {"favours_the_defect": "most", "chemical_potentials_from_elements_at_0_K_eV": {"La": -5.0, "Tl": -0.55}, "in_equilibrium_with": ["elemental Ge", "solid La₆Ge₃Se₁₄ (structure by analogy)", "solid La₂Se₃ (structure by analogy)"]}, "opposite_growth": {"chemical_potentials_from_elements_at_0_K_eV": {"La": -6.08, "Tl": -0.8}, "in_equilibrium_with": ["solid Tl₂GeSe₄ (structure by analogy)"], "adds_to_formation_energy_eV": 0.84}}, "ground_state": {"method": "r²SCAN+rVV10", "program": "our DFT code", "energy_above_hull_meV_per_atom": 0, "magnetic_order": "none"}, "notes_on_the_results": {"notes": ["Aligned by the mean electrostatic potential, HSE06's valence-band top lies 0.20 eV below r²SCAN+rVV10's, and its conduction-band bottom 0.18 eV above r²SCAN+rVV10's, whose gap is 1.61 eV with the supercell's settings. These values leave out spin–orbit coupling, which narrows the ground state's gap by 0.13 eV. Unless it is said below, a deep level stays put while those edges move, so its depth changes by that edge's shift.", "The level (+2/0) is where those two charges cross, but the charge +1 may be stable between them, since the search for a trapped electron found only one that has at most a quarter of its orbital on any one atom, and whose depth this method can't give. The charge of 0 may not be stable at all, since the state at a charge of +1 may lie lower.", "At a charge of +2, it has 7 Se at 3.04 to 3.48 Å, 1 Tl at 3.63 Å and 1 Ge at 4.03 Å, where Tl had 7 Se at 3.24 to 3.93 Å, 2 Tl at 3.57 Å and 1 Ge at 3.92 Å (of which 1 Tl is now 3.93 Å away), and lies 0.3 Å off the site. At a charge of 0, it has 7 Se at 2.81 to 3.55 Å and 1 Tl at 3.54 Å, where Tl had 7 Se at 3.24 to 3.93 Å, 2 Tl at 3.57 Å and 1 Ge at 3.92 Å (of which 1 Tl is now 3.97 Å away and 1 Ge is now 4.13 Å away), and lies 0.5 Å off the site, and one Se atom has moved 0.8 Å towards the defect's site.", "Where La has a partly filled d or f shell, its levels are less sure, since r²SCAN misplaces such a shell. No run was made at a negative charge, since the search stops where PBEsol shows no level of the defect's own for more electrons, so such a state isn't ruled out.", "These further numbers aren't settled. A state at a charge of +1 isn't counted, since a carrier might trap itself more deeply. If it is counted, then by r²SCAN+rVV10's own states, at +2, +1 and 0, the metastable (+2/+1) lies 0.59 eV below the conduction-band bottom. At a charge of +1 the search for a trapped electron found one that is bound by 0.48 eV, but only 15% of it lies on its leading atom. The distortion that traps the electron costs 0.22 eV, so that its light would peak at 1.29 eV.", "With the Fermi level less than 0.27 eV above the valence-band top its energy is below zero, so it would form until it had pushed the Fermi level back.", "The remaining notes are on the crystal's structure and ground state.", "The ground state's band edges weren't searched for again with spin–orbit coupling, so its gap with that may be too wide."], "on_the_method": {"known_error": "This sort of defect wasn't checked systematically, but donors' levels deeper than 0.1 eV were 0.4 eV from measured ones on average, and anion vacancies' 0.6 eV; formation energies were 0.5 eV off for Schottky and Frenkel pairs, nearly all in halides, and a like calculation of neutral oxygen vacancies was 0.8 eV off."}}, "run_times": {"this_property": ["Our DFT code, r²SCAN single point (56 atoms, 6 k-points): 1.7 min on 4 vCPUs (Intel Xeon).", "Our DFT code, r²SCAN single point (56 atoms, 30 k-points): 59 s on 16 vCPUs (Intel Xeon).", "Our DFT code, r²SCAN single point with band energies, 5 runs (56 atoms): from 33 s (6 k-points, bands at 23 k-points) to 1.8 min (6 k-points, bands at 42 k-points) on 16 vCPUs, summing to 4.8 min.", "Our DFT code, HSE06 single point with band energies (56 atoms, 4 k-points, bands at 3 k-points): 17 min on 32 vCPUs (Intel Xeon).", "Our DFT code, r²SCAN DFPT Γ-point phonons, permittivity and Born charges with their ground state (56 atoms, 12 k-points, further k-points of its own for the field's response): 16 min on 16 vCPUs (Intel Xeon).", "pydefect, finite-size charge corrections, 12 runs: 2 to 6 s each on 4 vCPUs, summing to 29 s.", "Its runs, timed or not, include those on the perfect crystal, and any on an element, but not those behind its hull of competing phases."]}}